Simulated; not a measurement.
{"formula": "CuNi2AsO6", "space_group": "R3", "property": "magnetic ground state among collinear orders", "method": {"name": "r²SCAN+U (U = 2.4 eV on Ni)", "program": "dft", "known_error": "On oxides and halides with a U in our tests, it told rightly whether a magnet has a net moment or is an antiferromagnet in 158 of 184, missed measured ordered moments by 0.3 μB on average, and gave an order to 10 of 11 that really have none. Its competing phases and elements may have used one too. Put on one zero, their energies agreed within 0.13 meV per atom in nine of ten, but about one magnetic run in fifty ended in another state."}, "notes": ["The moments are spins alone, and a site's is that within a sphere whose radius is about 0.4 of its atom's shortest bond.", "A label such as Ni1 counts that element's sites, in the structure's order.", "r²SCAN binds monovalent Cu in oxides too weakly against divalent Cu and the metal, by about 0.1 eV for each Cu atom in our test against measurement. So it makes Cu₂O unstable against CuO and Cu, though the real one is stable."], "caution": "Some of these results are doubtful; see the notes after them.", "structure": {"cell": {"a": 4.969, "c": 13.418}, "sites": [["Cu", "3a", 0, 0, 0], ["Ni", "3a", 0, 0, 0.2027], ["Ni", "3a", 0, 0, 0.7102], ["As", "3a", 0, 0, 0.5066], ["O", "9b", 0.0107, 0.7124, 0.5994], ["O", "9b", 0.0356, 0.3349, 0.1075]], "relaxed_in": "r²SCAN+U (U = 2.4 eV on Ni)", "starting_structure": "a calculated one from the Alexandria database"}, "values": {"magnetic_order": "antiferromagnetic", "kind_of_order_is_decided_in_this_method": true, "net_moment_μB_per_formula_unit": 0.0, "site_moments_μB": {"Cu": [0.9, -0.9], "Ni1": [1.57, -1.57], "Ni2": [1.67, -1.67], "O2": [0.14, -0.14], "O1": [0.18, -0.18]}, "list_of_orders": [{"order": "the ground state's order (spins opposed in none of the Cu–Ni1 pairs at 2.73 Å, none of the Cu–Ni2 pairs at 2.93 Å, all of the Cu–Ni1 pairs at 3.36 Å and all of the Ni1–Ni2 pairs at 3.70 Å)", "energy_meV_per_magnetic_atom": -52}, {"order": "spins opposed in all of the Cu–Ni1 pairs at 2.73 Å, none of the Cu–Ni2 pairs at 2.93 Å, all of the Cu–Ni1 pairs at 3.36 Å and all of the Ni1–Ni2 pairs at 3.70 Å", "energy_meV_per_magnetic_atom": -47}, {"order": "Cu opposed to Ni (spins opposed in all of the Cu–Ni1 pairs at 2.73 Å, all of the Cu–Ni2 pairs at 2.93 Å, all of the Cu–Ni1 pairs at 3.36 Å and none of the Ni1–Ni2 pairs at 3.70 Å)", "energy_meV_per_magnetic_atom": -39}, {"order": "parallel spins", "energy_meV_per_magnetic_atom": 0}]}, "ground_state": {"method": "r²SCAN+U", "program": "dft", "energy_above_hull_meV_per_atom": 72}, "notes_on_the_results": {"notes": ["By their coarse meshes of k-points, the list's energies can be several meV off.", "The crystal's relaxation began in space group P1 with 10 atoms in the primitive cell, and ended within 0.03 Å of the higher symmetry of space group R3.", "Spins are parallel out to 2.93 Å, and opposed in all of the Cu–Ni1 pairs at 3.36 Å and in none of the Ni1–Ni2 pairs at 3.58 Å. The spins form (001) layers 2.0 to 2.4 Å apart, two up and two down.", "This is the lowest state found from 45 collinear starts. The list's distances and energies, per Cu or Ni atom, are from rougher runs with fewer k-points, on one structure close to the final one. With the two compared states relaxed and with the full k-points, this state lies 50 meV per Cu or Ni atom below parallel spins. The list leaves out further states, from −17.7 up. In the list, the states at −39 and 0 are metals.", "The electrons with a U may settle in several states, and this is the lowest that a search found in this cell.", "The crystal has moments on Cu, which has no U, and in our tests on such compounds the gap in r²SCAN+U was typically a third of HSE06's."]}}